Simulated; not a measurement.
{"property": "formation energy and charge levels of a defect in a 2D semiconductor or insulator", "host": "monolayer WSe₂ (2H)", "formula": "WSe2", "defect": "F on a site of Se beside F on a site of Se across the layer", "symbol": "F_Se–F_Se(across)", "series": ["Atoms on a site of Se, beside another of the same across the layer, in monolayer WSe₂, with what is put in changing", "Monolayers with F on the site of an anion beside F on the site of an anion across the layer, with the host changing"], "method": "Plane-wave PAW DFT in our DFT code, on a free-standing monolayer that repeats only in its plane, with no symmetry and no vibrations. r²SCAN+rVV10 made 86 rough relaxations in a cell of 48 sites at one k-point, from different sites, remade bonds, random moves and net spins, and from the lowest neutral shapes among 120 relaxations in a learned potential. The search had no starts from the learned potential PET-MAD. In 3,051 other cases its starts gave a neutral form over 0.1 eV (4% of a typical gap) below the other first starts' in 1.0%, and such a form of another defect in 2.4%. That test covered only neutral states. r²SCAN+rVV10 relaxed the lowest few at each charge in the main cell of 108 sites at Γ, and HSE06, which has no dispersion here, relaxed the lowest few of those, and each charge's shape at the next. r²SCAN+rVV10 also tried HSE06's lowest. rev-vdW-DF2 relaxed only r²SCAN+rVV10's lowest, or failing that HSE06's. Each of these three functionals has its own lattice, which is held. Forces were brought under 0.025 eV/Å. The charges from −2 to +2 were tried. The screened hybrid is a single point on HSE06's structure. It is r²SCAN with a share of exact exchange that follows the sheet's calculated screening, from 6% at short range to 100% at long range. Spin–orbit coupling is only in the values that name it, which are single points with any moment along the normal. Each listed charge's lowest state in the main cell was tested by our DFT code's search for lower electronic states. A charged cell is corrected to a lone defect by our own form of the dielectric-slab correction (after Komsa and others, Phys. Rev. X 4, 031044), with r²SCAN+rVV10's static polarisabilities and the far atoms' potentials. The large cell has 243 sites.", "lab_check_and_known_error": "This kind missed its lab check for levels, sites and ionisation energies, and passed it for the type of doping. The levels were measured by tunnelling in Mo and W dichalcogenides on substrates, while these sheets are free, and are themselves uncertain by 0.1 to 0.35 eV. With spin–orbit shifts added, HSE06's one-electron levels missed 21 measured depths by 0.30 eV on average (14% of the gap, against a mark of 10%), mostly by being shallower, and ordered 87% of clearly different pairs rightly. Its charge transition levels missed 12 by 0.29 eV (15%), the screened hybrid's by 0.27 (14%), and both ordered only 55% rightly. HSE06 had the measured type of doping in 24 of 26 cases, and the site, shape or spin in 10 of 14, some of them measured on thicker crystals, and two hosts' ionisation energies missed by 3% on average. Before doubtful measurements were set aside those were 25 of 29, 10 of 15 and, for three hosts, 6%. No formation energy was checked against a measurement. In r²SCAN+rVV10, and mostly in Mo and W dichalcogenides, a cell about twice as large moved formation energies and levels by 0.02 eV on average (under 1% of the mean energy or gap), though a shallow carrier's can move by 0.2. In that functional VASP repeated 49 formation energies to 0.02 eV on average (0.7% of their mean size), and 99 levels to under 0.01 eV (0.3% of the gap). In 59 cases from across this kind, a search with three times the starts found an HSE06 state that was over 0.1 eV lower (4% of a typical gap) at 10 of 195 charges, by up to 0.85 eV, though at none in a Mo or W dichalcogenide.", "definitions": "A defect counts as named while its guests stay near their sites and no other atom leaves its own by most of a bond. Other defects of the same atoms, such as swaps, weren't searched in full. Charge transition levels are thermodynamic, between the lowest shapes and spins found at each charge, and include the weakly screened energy of charging a sheet in vacuum. Of the band gaps, only the screened hybrid's and G₀W₀'s have that energy too, so a level just beyond another method's edge (a negative depth) can be inside a free sheet's gap. The screened hybrid's depths can be a few tenths of an eV too large, as its gap is mostly wider than G₀W₀'s and lacks spin–orbit coupling. A substrate or a dielectric would narrow the gap, and make donors and acceptors shallower. A carrier spreads over the cell if its mean weight on the outer half of the atoms is over 60% of that on all. A charge that is only such a carrier isn't counted, and a method that doesn't hold a charge has no value for its levels. A defect that is positive at mid-gap acts as a donor, and one that is negative as an acceptor, while a neutral one may still be a deep trap. There two charges are given where a level lies within 0.1 eV, and a neutral defect's spread carrier counts as given up. The screening length is 2π times the in-plane polarisability. One-electron levels are Kohn–Sham eigenvalues above that method's valence band, aligned by the far atoms with no charge correction. They're among the ten bands on either side of the last filled one, less those that spread over the cell. Without spin or spin–orbit coupling each holds two electrons. HSE06's solid reservoirs have r²SCAN+rVV10's cells, which are scaled to its own minimum unless they hold layers, chains or molecules. In a limit that is rich in one of the host's elements, the monolayer sets the other's, and no further compound is considered. A method in which the monolayer is unstable against its elements has no such limits. Heights count from the bent sheet, and nearest atoms are in Å from the defect's middle, with z along the normal. Moments are Hirshfeld's. A small v is a vacancy.", "notes": ["F_Se–F_Se(across)(0) is counted, in r²SCAN+rVV10 and the runs that start from it, with another shape. There: One F lies on a site of Se, with 3 W at 2.29 Å. One F lies on a site of Se, with 3 W at 2.29 Å. The two sites are 3.32 Å apart, one above the other. Of the host's atoms, these have drawn together: W–W from 3.30 to 2.81 Å (×3). The F and the other F are 3.24 Å apart.", "F_Se–F_Se(across)(0) has another spin within 0.05 eV in HSE06, so its spin is undecided.", "F_Se–F_Se(across)(0) has opposed moments in HSE06, which favours them, so it may be a broken-symmetry stand-in for the true spin state. Its largest moment is 0.7 μB there, and 0.0 in r²SCAN+rVV10.", "In HSE06 the charge +2 is stable over less than 0.15 eV, which is within the method's error."], "host_values": {"lattice_constants_Å": {"HSE06": [3.287], "r²SCAN+rVV10": [3.299], "rev-vdW-DF2": [3.304]}, "bonds_in_HSE06_Å": {"W–Se": [2.52]}, "band_gap_eV": {"HSE06": 2.08, "screened hybrid": 2.58, "r²SCAN+rVV10": 1.7, "rev-vdW-DF2": 1.6, "r²SCAN+rVV10 with spin–orbit coupling": 1.41, "G₀W₀ from r²SCAN, on HSE06's structure": 2.35}, "valence_band_from_the_vacuum_eV": {"HSE06": -5.47, "screened hybrid": -5.77, "r²SCAN+rVV10": -5.34, "rev-vdW-DF2": -5.31, "r²SCAN+rVV10 with spin–orbit coupling": -5.09}, "static_screening_length_in_r²SCAN+rVV10_Å": 44.1, "formation_energy_eV_per_formula_unit": {"HSE06": -1.94, "r²SCAN+rVV10": -1.62, "rev-vdW-DF2": -1.48}}, "formation_energy_when_neutral_eV": {"caution": "Some of these results are doubtful; see the notes after them.", "from F₂ gas and solid Se (P3_121)": {"HSE06": -0.35, "r²SCAN+rVV10": -1.29, "rev-vdW-DF2": -1.28, "r²SCAN+rVV10 in the large cell": -1.3}, "on the two limits": "They are lower bounds, since a guest's own compounds with the host's elements may form first, which can raise them by several eV.", "W-rich, with F from F₂ gas": {"HSE06": -2.3, "r²SCAN+rVV10": -2.91, "rev-vdW-DF2": -2.76}, "Se-rich, with F from F₂ gas": {"HSE06": -0.35, "r²SCAN+rVV10": -1.29, "rev-vdW-DF2": -1.28}, "notes_on_the_results": {"caution": ["At the charge 0, r²SCAN+rVV10 has another shape or spin than HSE06, and rev-vdW-DF2 starts from that."]}}, "energy_to_part_it_into_its_two_neutral_defects_eV": {"HSE06": 0.05, "r²SCAN+rVV10": 0.21, "rev-vdW-DF2": 0.46}, "charge_with_the_Fermi_level_at_mid_gap": {"HSE06": "+1 or 0", "screened hybrid": "+1 or 0", "r²SCAN+rVV10": "0", "rev-vdW-DF2": "0"}, "charges_stable_within_the_gap": {"HSE06": [2, 1, 0, -1], "screened hybrid": [2, 1, 0, -1]}, "charge_transition_levels": [{"transition": "(+2/+1)", "from_the_vacuum_eV": {"HSE06": -5.42, "screened hybrid": -5.4, "r²SCAN+rVV10": -5.4, "rev-vdW-DF2": -5.46, "r²SCAN+rVV10 with spin–orbit coupling": -5.4, "r²SCAN+rVV10 in the large cell": -5.42}, "above_the_valence_band_eV": {"HSE06": 0.06, "screened hybrid": 0.37, "r²SCAN+rVV10": -0.06, "rev-vdW-DF2": -0.15, "r²SCAN+rVV10 with spin–orbit coupling": -0.31, "r²SCAN+rVV10 in the large cell": -0.07}, "below_the_conduction_band_eV": {"HSE06": 2.02, "screened hybrid": 2.21, "r²SCAN+rVV10": 1.76, "rev-vdW-DF2": 1.75, "r²SCAN+rVV10 with spin–orbit coupling": 1.72, "r²SCAN+rVV10 in the large cell": 1.78}}, {"transition": "(+1/0)", "caution": "Some of these results are doubtful; see the notes after them.", "from_the_vacuum_eV": {"HSE06": -4.51, "screened hybrid": -4.49, "r²SCAN+rVV10": -4.65, "rev-vdW-DF2": -4.89, "r²SCAN+rVV10 with spin–orbit coupling": -4.65, "r²SCAN+rVV10 in the large cell": -4.67}, "above_the_valence_band_eV": {"HSE06": 0.97, "screened hybrid": 1.27, "r²SCAN+rVV10": 0.69, "rev-vdW-DF2": 0.43, "r²SCAN+rVV10 with spin–orbit coupling": 0.44, "r²SCAN+rVV10 in the large cell": 0.68}, "below_the_conduction_band_eV": {"HSE06": 1.11, "screened hybrid": 1.3, "r²SCAN+rVV10": 1.01, "rev-vdW-DF2": 1.17, "r²SCAN+rVV10 with spin–orbit coupling": 0.98, "r²SCAN+rVV10 in the large cell": 1.02}, "notes_on_the_results": {"caution": ["At the charge 0, r²SCAN+rVV10 has another shape or spin than HSE06, and rev-vdW-DF2 starts from that."]}}, {"transition": "(0/-1)", "caution": "Some of these results are doubtful; see the notes after them.", "from_the_vacuum_eV": {"HSE06": -4.04, "screened hybrid": -4.09, "r²SCAN+rVV10": -4.01, "rev-vdW-DF2": -4.03, "r²SCAN+rVV10 with spin–orbit coupling": -4.0, "r²SCAN+rVV10 in the large cell": -4.0}, "above_the_valence_band_eV": {"HSE06": 1.44, "screened hybrid": 1.67, "r²SCAN+rVV10": 1.34, "rev-vdW-DF2": 1.28, "r²SCAN+rVV10 with spin–orbit coupling": 1.09, "r²SCAN+rVV10 in the large cell": 1.35}, "below_the_conduction_band_eV": {"HSE06": 0.64, "screened hybrid": 0.9, "r²SCAN+rVV10": 0.36, "rev-vdW-DF2": 0.32, "r²SCAN+rVV10 with spin–orbit coupling": 0.32, "r²SCAN+rVV10 in the large cell": 0.35}, "notes_on_the_results": {"caution": ["At the charge 0, r²SCAN+rVV10 has another shape or spin than HSE06, and rev-vdW-DF2 starts from that."]}}, {"transition": "(-1/-2)", "from_the_vacuum_eV": {"HSE06": -3.17, "screened hybrid": -3.17, "r²SCAN+rVV10": -3.2, "rev-vdW-DF2": -3.28, "r²SCAN+rVV10 with spin–orbit coupling": -3.2, "r²SCAN+rVV10 in the large cell": -3.21}, "above_the_valence_band_eV": {"HSE06": 2.31, "screened hybrid": 2.59, "r²SCAN+rVV10": 2.14, "rev-vdW-DF2": 2.03, "r²SCAN+rVV10 with spin–orbit coupling": 1.89, "r²SCAN+rVV10 in the large cell": 2.13}, "below_the_conduction_band_eV": {"HSE06": -0.23, "screened hybrid": -0.02, "r²SCAN+rVV10": -0.44, "rev-vdW-DF2": -0.43, "r²SCAN+rVV10 with spin–orbit coupling": -0.48, "r²SCAN+rVV10 in the large cell": -0.43}}], "agreement_of_the_methods": "HSE06, r²SCAN+rVV10 and rev-vdW-DF2 agree on the sign of the formation energy from the elements, and span 0.94 eV, or 73% of the largest. HSE06, screened hybrid, r²SCAN+rVV10 and rev-vdW-DF2 agree on its charge at mid-gap, though a level lies close to there. From the vacuum, the 4 functionals' (+2/+1) levels span 0.06 eV, or 3% of HSE06's gap. From the vacuum, the 4 functionals' (+1/0) levels span 0.40 eV, or 19% of HSE06's gap. From the vacuum, the 4 functionals' (0/-1) levels span 0.08 eV, or 4% of HSE06's gap. From the vacuum, the 4 functionals' (-1/-2) levels span 0.11 eV, or 5% of HSE06's gap.", "states": [{"charge": 2, "method": "HSE06", "net_spin_μB": 0, "structure": "One F lies 0.48 Å inwards from a site of Se, with 3 W at 2.19 Å. One F lies 0.48 Å inwards from a site of Se, with 3 W at 2.19 Å. The two sites are 3.32 Å apart, one above the other. The F and the other F are 2.35 Å apart.", "Bader_charges_e": ["F -0.74", "F -0.74"], "one_electron_levels_in_the_gap_eV": {"HSE06": ["1.50 (×2): empty, 67% on W, 29% on Se", "1.56: empty, 60% on W, 25% on Se, 15% on F", "2.00: empty, 61% on W, 30% on Se, 9% on F"], "r²SCAN+rVV10 with spin–orbit coupling": ["0.78 (×4): empty", "1.08 (×2): empty", "1.23 (×2): empty"]}, "charge_correction_eV": 2.92, "nearest_atoms": ["F 0.00 0.00 1.18", "F 0.00 0.00 -1.17", "W -1.60 0.93 0.00", "W 0.00 -1.85 0.00", "W 1.60 0.93 0.00", "Se -1.64 2.79 -1.67", "Se -1.64 2.79 1.67", "Se 1.59 -2.81 -1.67", "Se 3.23 0.02 -1.67", "Se 1.64 2.79 -1.67", "Se -3.23 0.02 1.67", "Se -3.23 0.02 -1.67", "Se 1.60 -2.81 1.67", "Se 3.23 0.02 1.67", "Se 1.64 2.79 1.67", "Se -1.59 -2.81 1.67", "Se -1.59 -2.81 -1.67", "W 0.00 3.72 0.00", "W -3.22 -1.86 0.00", "W 3.22 -1.86 0.00"]}, {"charge": 1, "method": "HSE06", "net_spin_μB": 1, "structure": "One F lies 0.56 Å inwards from a site of Se, with 3 W at 2.19 Å. One F lies 0.37 Å inwards and 0.31 Å sideways from a site of Se, with 2 W at 2.12 Å. From it, that site's other neighbours are 1 W at 2.68 Å. The two sites are 3.32 Å apart, one above the other. The F and the other F are 2.42 Å apart.", "largest_moments_μB": ["W 0.76", "F 0.05"], "Bader_charges_e": ["F -0.76", "F -0.75"], "one_electron_levels_in_the_gap_eV": {"HSE06": ["0.30: up, filled, 62% on W, 28% on Se, 10% on F", "1.65: up, empty, 70% on W, 26% on Se", "1.81: up, empty, 70% on W, 25% on Se, 5% on F", "2.05: up, empty, 61% on W, 29% on Se, 10% on F", "1.72: down, empty, 72% on W, 25% on Se", "1.76: down, empty, 63% on W, 30% on Se, 7% on F", "1.96: down, empty, 73% on W, 20% on Se, 6% on F"], "r²SCAN+rVV10 with spin–orbit coupling": ["0.33: filled", "0.98: empty", "1.03: empty", "1.08: empty", "1.26 (×2): empty", "1.32: empty", "1.39: empty"]}, "charge_correction_eV": 0.73, "nearest_atoms": ["F 0.00 -0.18 1.09", "F 0.00 0.18 -1.30", "W -1.58 0.82 -0.05", "W 1.58 0.82 -0.05", "W 0.00 -2.12 0.08", "Se -1.65 2.69 -1.69", "Se 1.65 2.69 -1.69", "Se -3.21 -0.10 1.64", "Se 3.21 -0.10 1.64", "Se 3.22 -0.12 -1.69", "Se -3.22 -0.12 -1.69", "Se -1.63 2.66 1.65", "Se 1.63 2.66 1.65", "Se 1.58 -2.95 -1.65", "Se -1.58 -2.95 -1.65", "Se 1.66 -2.97 1.73", "Se -1.66 -2.97 1.73", "W 0.00 3.61 -0.02", "W 3.23 -2.00 -0.01", "W -3.23 -2.00 0.00"]}, {"charge": 0, "method": "HSE06", "net_spin_μB": 0, "structure": "One F lies 0.44 Å inwards and 0.32 Å sideways from a site of Se, with 2 W at 2.09 and 2.13 Å. From it, that site's other neighbours are 1 W at 2.68 Å. One F lies 0.44 Å inwards and 0.32 Å sideways from a site of Se, with 2 W at 2.10 and 2.13 Å. From it, that site's other neighbours are 1 W at 2.68 Å. The two sites are 3.32 Å apart, one above the other. The F and the other F are 2.54 Å apart.", "largest_moments_μB": ["W 0.73", "W -0.73"], "Bader_charges_e": ["F -0.77", "F -0.77"], "one_electron_levels_in_the_gap_eV": {"HSE06": ["0.54: up, filled, 63% on W, 27% on Se, 10% on F", "1.89: up, empty, 74% on W, 24% on Se", "0.55: down, filled, 63% on W, 27% on Se, 10% on F", "1.89: down, empty, 74% on W, 23% on Se"], "r²SCAN+rVV10 with spin–orbit coupling": ["0.18 (×2): filled", "1.08 (×2): empty", "1.28 (×2): empty"]}, "nearest_atoms": ["F 0.15 -0.27 1.23", "F -0.15 0.27 -1.23", "W -0.01 -2.04 0.12", "W -1.78 1.01 -0.13", "W 1.48 0.86 0.00", "Se 3.14 -0.03 1.66", "Se 1.55 2.74 -1.66", "Se 1.62 -2.93 1.76", "Se -1.73 2.87 -1.76", "Se -1.63 -2.85 -1.62", "Se -3.28 0.01 1.62", "Se 1.51 2.73 1.66", "Se 3.12 -0.05 -1.66", "Se -1.73 -2.87 1.74", "Se -3.35 -0.06 -1.74", "Se -1.73 2.77 1.63", "Se 1.53 -2.88 -1.64", "W 3.17 -1.94 0.02", "W -0.10 3.71 -0.02"], "next_states_found": [{"higher_by_eV": {"HSE06": 0.03}, "net_spin_μB": 2, "structure": "One F lies 0.41 Å inwards and 0.33 Å sideways from a site of Se, with 2 W at 2.11 and 2.13 Å. From it, that site's other neighbours are 1 W at 2.70 Å. One F lies 0.41 Å inwards and 0.33 Å sideways from a site of Se, with 2 W at 2.11 and 2.13 Å. From it, that site's other neighbours are 1 W at 2.69 Å. The two sites are 3.32 Å apart, one above the other. The F and the other F are 2.58 Å apart."}, {"higher_by_eV": {"HSE06": 0.07}, "net_spin_μB": 0, "structure": "One F lies on a site of Se, with 3 W at 2.29 Å. One F lies on a site of Se, with 3 W at 2.29 Å. The two sites are 3.32 Å apart, one above the other. Of the host's atoms, these have drawn together: W–W from 3.29 to 2.81 Å (×3). The F and the other F are 3.24 Å apart."}]}, {"charge": -1, "method": "HSE06", "net_spin_μB": 1, "structure": "One F lies 0.46 Å sideways from a site of Se, with 2 W at 2.10 and 2.23 Å. From it, that site's other neighbours are 1 W at 2.93 Å. One F lies 0.46 Å sideways from a site of Se, with 2 W at 2.10 and 2.23 Å. From it, that site's other neighbours are 1 W at 2.93 Å. The two sites are 3.32 Å apart, one above the other. Of the host's atoms, these have drawn together: W–W from 3.29 to 2.80 Å and W–W from 3.29 to 2.81 Å. The F and the other F are 3.51 Å apart.", "largest_moments_μB": ["W 0.47", "W 0.46", "W -0.08", "W -0.07"], "Bader_charges_e": ["F -0.74", "F -0.74"], "one_electron_levels_in_the_gap_eV": {"HSE06": ["0.21: up, filled, 67% on W, 27% on Se, 6% on F", "0.55: up, filled, 64% on W, 31% on Se, 5% on F", "0.42: down, filled, 68% on W, 24% on Se, 8% on F", "1.63: down, empty, 63% on W, 32% on Se, 5% on F"], "r²SCAN+rVV10 with spin–orbit coupling": ["0.08: filled", "0.21: filled", "0.46: filled", "1.01: empty"]}, "charge_correction_eV": 0.77, "nearest_atoms": ["F 0.23 -0.39 1.70", "F -0.23 0.39 -1.69", "W -1.60 0.91 -0.20", "W -0.02 -1.84 0.20", "W 1.19 0.69 0.00", "Se 3.06 0.00 1.63", "Se 1.53 2.65 -1.63", "Se -1.76 2.83 -1.77", "Se 1.56 -2.94 1.77", "Se 1.46 2.65 1.60", "Se 3.03 -0.06 -1.60", "Se -1.59 -2.81 -1.56", "Se -3.23 0.02 1.56", "Se -3.34 -0.07 -1.74", "Se -1.73 -2.86 1.73", "Se -1.73 2.70 1.57", "Se 1.48 -2.84 -1.56", "W 3.16 -1.97 0.06", "W -0.13 3.72 -0.06"], "next_states_found": [{"higher_by_eV": {"HSE06": 0.5}, "net_spin_μB": 1, "structure": "One F lies 0.42 Å inwards and 0.44 Å sideways from a site of Se, with 2 W at 2.05 and 2.23 Å. From it, that site's other neighbours are 1 W at 2.76 Å. One F lies 0.35 Å inwards and 0.41 Å sideways from a site of Se, with 2 W at 2.08 Å. From it, that site's other neighbours are 1 W at 2.89 Å. The two sites are 3.32 Å apart, one above the other. The F and the other F are 2.70 Å apart. Its moments are opposed (a broken-symmetry state), so this isn't a true gap between multiplets."}]}, {"charge": -2, "method": "HSE06", "net_spin_μB": 0, "structure": "One F lies 0.54 Å sideways from a site of Se, with 2 W at 2.07 and 2.21 Å. From it, that site's other neighbours are 1 W at 3.04 Å. One F lies 0.54 Å sideways from a site of Se, with 2 W at 2.07 and 2.22 Å. From it, that site's other neighbours are 1 W at 3.04 Å. The two sites are 3.32 Å apart, one above the other. Of the host's atoms, these have drawn together: W–W from 3.29 to 2.75 Å and W–W from 3.29 to 2.76 Å. The F and the other F are 3.57 Å apart.", "Bader_charges_e": ["F -0.74", "F -0.74"], "one_electron_levels_in_the_gap_eV": {"HSE06": ["0.03: filled, 70% on W, 27% on Se", "0.11: filled, 70% on W, 28% on Se", "0.42: filled, 67% on W, 27% on Se, 6% on F", "0.93: filled, 63% on W, 32% on Se"], "r²SCAN+rVV10 with spin–orbit coupling": ["0.25 (×2): filled", "0.73 (×2): filled"]}, "charge_correction_eV": 3.03, "nearest_atoms": ["F 0.26 -0.45 1.71", "F -0.26 0.45 -1.71", "W -1.60 0.99 -0.22", "W 0.06 -1.87 0.22", "W 1.13 0.65 0.00", "Se 3.04 -0.01 1.63", "Se 1.51 2.64 -1.62", "Se 1.59 -2.99 1.81", "Se -1.80 2.87 -1.81", "Se -1.56 -2.80 -1.54", "Se -3.21 0.05 1.54", "Se 3.01 -0.10 -1.59", "Se 1.42 2.66 1.59", "Se -3.34 -0.06 -1.73", "Se -1.72 -2.86 1.73", "Se -1.74 2.73 1.57", "Se 1.50 -2.87 -1.57", "W 3.15 -2.01 0.09", "W -0.17 3.74 -0.09"]}], "lowest_neutral_shapes_of_the_search": [{"method": "r²SCAN+rVV10, roughly, in the small cell", "above_the_lowest_eV": 0.0, "net_spin_μB": 0, "structure": "One F lies on a site of Se, with 3 W at 2.29 (×2) and 2.31 Å. One F lies on a site of Se, with 3 W at 2.29 (×2) and 2.31 Å. The two sites are 3.32 Å apart, one above the other. Of the host's atoms, these have drawn together: W–W from 3.30 to 2.81 Å (×2) and W–W from 3.30 to 2.83 Å. The F and the other F are 3.24 Å apart."}, {"method": "r²SCAN+rVV10, roughly, in the small cell", "above_the_lowest_eV": 0.0, "net_spin_μB": 0, "structure": "One F lies 0.13 Å inwards from a site of Se, with 3 W at 2.20 and 2.28 (×2) Å. One F lies 0.07 Å outwards and 0.41 Å sideways from a site of Se, with 2 W at 2.21 Å. From it, that site's other neighbours are 1 W at 2.82 Å. The two sites are 3.32 Å apart, one above the other. Of the host's atoms, these have drawn together: W–W from 3.30 to 2.81 Å and W–W from 3.30 to 2.90 Å (×2). The F and the other F are 3.28 Å apart."}, {"method": "r²SCAN+rVV10, roughly, in the small cell", "above_the_lowest_eV": 0.07, "net_spin_μB": 0, "structure": "One F lies 0.54 Å inwards and 0.24 Å sideways from a site of Se, with 3 W at 2.06 and 2.32 (×2) Å. One F lies 0.39 Å inwards and 0.31 Å sideways from a site of Se, with 2 W at 2.09 Å. From it, that site's other neighbours are 1 W at 2.70 Å. The two sites are 3.32 Å apart, one above the other. The F and the other F are 2.46 Å apart."}, {"method": "r²SCAN+rVV10, roughly, in the small cell", "above_the_lowest_eV": 0.11, "net_spin_μB": 2, "structure": "One F lies 0.41 Å inwards and 0.33 Å sideways from a site of Se, with 2 W at 2.11 and 2.14 Å. From it, that site's other neighbours are 1 W at 2.70 Å. One F lies 0.42 Å inwards and 0.32 Å sideways from a site of Se, with 2 W at 2.12 Å. From it, that site's other neighbours are 1 W at 2.69 Å. The two sites are 3.32 Å apart, one above the other. The F and the other F are 2.57 Å apart."}], "run_times": ["r²SCAN+rVV10 single point in our DFT code (48 atoms): 18 s on 4 vCPUs (AMD EPYC).", "r²SCAN+rVV10 rough relaxations of the search, up to eight in turn, in our DFT code, 20 runs (48 atoms): 62 to 1,433 s each on 4 vCPUs (AMD EPYC 9755).", "relaxations with a learned potential, and not DFT (48 atoms): 5 s on one shared H100.", "r²SCAN+rVV10 single point in our DFT code, 7 runs (108 atoms): 47 to 208 s each on 16 vCPUs (AMD EPYC, AMD EPYC 9755).", "r²SCAN+rVV10 relaxation in our DFT code, 12 runs (108 atoms): 115 to 539 s each on 16 vCPUs (AMD EPYC 9755, Intel Xeon 6975P-C).", "HSE06 single point in our DFT code (108 atoms): 17 s on one H200.", "HSE06 relaxation in our DFT code, 14 runs (108 atoms): 14 to 71 s each on one H100.", "HSE06 search for a lower electronic state in our DFT code, 6 runs (108 atoms): 60 to 93 s each on one H100.", "r²SCAN+rVV10 search for a lower electronic state in our DFT code, 5 runs (108 atoms): 691 to 1,011 s each on 16 vCPUs (AMD EPYC 9755).", "screened hybrid single point in our DFT code (108 atoms): 36 s on one H200.", "screened hybrid single point with a search for a lower electronic state in our DFT code, 5 runs (108 atoms): 63 to 156 s each on one H100.", "rev-vdW-DF2 single point in our DFT code (108 atoms): 42 s on 16 vCPUs (AMD EPYC).", "rev-vdW-DF2 relaxation with a search for a lower electronic state in our DFT code, 5 runs (108 atoms): 114 to 628 s each on 16 vCPUs (AMD EPYC 9755, Intel Xeon 6975P-C).", "r²SCAN+rVV10 spin–orbit single point in our DFT code (108 atoms): 15 s on one H200.", "r²SCAN+rVV10 spin–orbit single point with a search for a lower electronic state in our DFT code, 5 runs (108 atoms): 23 to 63 s each on one H100.", "r²SCAN+rVV10 single point in our DFT code (243 atoms): 18 s on one H200.", "r²SCAN+rVV10 relaxation in our DFT code, 5 runs (243 atoms): 22 to 42 s each on one H100."]}